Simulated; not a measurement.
{"formula": "La2CoAu", "space_group": "R-3m", "property": "relaxed structure and formation energy", "method": {"name": "r²SCAN", "program": "dft", "known_error": "On alloys and other crystals with few anions or none in our tests, it missed measured formation enthalpies by 0.05 eV per atom and volumes by 1.5% on average. Its competing phases and elements may have used any of our builds. Put on one zero, their energies agreed within 0.13 meV per atom in nine of ten, but about one magnetic run in fifty ended in another state."}, "notes": ["A learned potential took the relaxation's first steps, and DFT finished it. No distortion of lower symmetry was looked for, except any that an order of spins or orbitals brings, so the crystal may be unstable against one.", "The values with spin–orbit coupling rest on a further run, with no atom moved. All the others leave it out.", "The hull is built from a list of measured and predicted phases of these elements, in the same method. Most of those were relaxed by a learned potential and then loosely by DFT, which in a few left the potential's cell as it was.", "In our tests the cohesive energies of 22 transition metals missed by 0.4 eV per atom on average, and a compound carries its elements' errors in proportion.", "The states at the Fermi level are averaged over about 0.1 eV.", "The formation energy is relative to double hcp La, ferromagnetic fcc Co (lower in r²SCAN than its usual form) and fcc Au.", "r²SCAN puts the magnetic metals Cr, Fe and Co too low in energy beside many of their compounds, so one that has been made can seem unstable, most of all where that element is among its competing phases. In our tests, the formation energies of CoSb, Co₂P, Zr₂Co, HfCo₂, FeGe, FeSi and Cr₃Si lay about 0.1 to 0.2 eV per atom above measured ones, but those of Pt's alloys with Cr or Fe (CrPt₃, FePt, FePt₃ and Fe₃Pt) lay about as far below."], "structure": {"cell": {"a": 4.08, "c": 21.887}, "sites": [["La", "6c", 0, 0, 0.2633], ["Co", "3a", 0, 0, 0], ["Au", "3b", 0, 0, 0.5]], "relaxed_in": "r²SCAN", "before_relaxation": {"source": "a calculated one from the Alexandria database", "space_group": "R-3m", "cell": {"a": 4.083, "c": 22.112}, "sites": [["La", "6c", 0, 0, 0.2632], ["Co", "3a", 0, 0, 0], ["Au", "3b", 0, 0, 0.5]]}}, "values": {"formation_energy_eV_per_atom": -0.294, "energy_above_hull_meV_per_atom": 191, "cohesive_energy_eV_per_atom": 4.3, "band_gap_eV": 0.0, "states_at_fermi_level_per_eV_per_atom": 0.41, "unenhanced_sommerfeld_coefficient_mJ_per_K2_per_mol_of_atoms": 0.96, "density_g_per_cm3": 8.42, "volume_Å3_per_atom": 26.3, "magnetic_order": "none", "formation_energy_with_spin_orbit_eV_per_atom": -0.289, "band_gap_with_spin_orbit_eV": 0.0, "states_at_fermi_level_with_spin_orbit_per_eV_per_atom": 0.38, "dimensions_of_bonding": 3, "is_polar": false, "nearest_neighbours_Å": {"La–Co": 2.81, "La–Au": 3.17}, "neighbours": {"La": "3 Co at 2.81 Å and 3 Au at 3.17 Å", "Co": "6 La at 2.81 Å [octahedron, angles 87 to 93°]", "Au": "6 La at 3.17 Å [octahedron, angles 80 to 100°]"}, "shortest_distances_of_other_pairs_Å": {"La–La": 3.87}, "lowest_mixture_of_other_formulas": [{"formula": "LaAu", "space_group": "Cmcm", "share_of_atoms": 0.5, "formation_energy_eV_per_atom": -0.9, "structure_is_from": "the Materials Project"}, {"formula": "LaCo", "space_group": "P6_3/mmc", "share_of_atoms": 0.5, "formation_energy_eV_per_atom": -0.07, "structure_is_from": "our own calculations"}], "energy_above_that_mixture_meV_per_atom": 191}, "notes_on_the_results": {"notes": ["Another structure of this formula, one built by analogy in space group Fm-3m, lies 29 meV per atom below the crystal. That structure has a formation energy of −0.323 eV per atom and 25.2 Å³ per atom, and is listed with 4 atoms in its primitive cell. On its own mesh of k-points, that structure's gap is zero in r²SCAN.", "No lower state came from starting with parallel spins."]}, "run_times": {"relaxation_and_ground_state": ["The learned potential PET-OMat, first guess at the structure, which DFT may not use (4 atoms): 7 s on 4 vCPUs (AMD EPYC).", "r²SCAN single point, 4 runs (4 atoms): from 5 s (392 k-points, light settings) to 20 s (392 k-points, spin-polarised, light settings) on 4 vCPUs (Intel Xeon), summing to 42 s.", "r²SCAN relaxation (4 atoms, 392 k-points, 3 steps): 9 s on 4 vCPUs (Intel Xeon).", "r²SCAN relaxation (4 atoms, 2,048 k-points, 5 steps): 17 s on 16 vCPUs (Intel Xeon).", "r²SCAN single point with band energies (4 atoms, 500 k-points, bands at 213 k-points): 15 s on 4 vCPUs (Intel Xeon).", "r²SCAN single point with density of states (4 atoms, 1,372 k-points): 21 s on 4 vCPUs (Intel Xeon).", "r²SCAN+SOC single point with density of states (4 atoms, 1,372 k-points): 19 s on 16 vCPUs (Intel Xeon).", "Together these used 16 vCPU-minutes."]}}